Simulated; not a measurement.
{"formula": "Nb2CoGa3", "space_group": "P6_3/mmc", "property": "relaxed structure and formation energy", "method": {"name": "r²SCAN", "program": "dft", "known_error": "On magnetic metals in our tests, it missed measured formation enthalpies by 0.08 eV per atom and volumes by 2% on average. Its competing phases and elements may have used any of our builds. Put on one zero, their energies agreed within 0.13 meV per atom in nine of ten, but about one magnetic run in fifty ended in another state."}, "notes": ["A learned potential took the relaxation's first steps, and DFT finished it. No distortion of lower symmetry was looked for, except any that an order of spins or orbitals brings, so the crystal may be unstable against one.", "The hull is built from a list of measured and predicted phases of these elements, in the same method. Most of those were relaxed by a learned potential and then loosely by DFT, which in a few left the potential's cell as it was.", "In our tests the cohesive energies of 22 transition metals missed by 0.4 eV per atom on average, and a compound carries its elements' errors in proportion.", "The states at the Fermi level are averaged over about 0.1 eV.", "The formation energy is relative to bcc Nb, ferromagnetic fcc Co (lower in r²SCAN than its usual form) and α-Ga.", "Our list of phases has no other structure of this formula, so none was compared.", "r²SCAN puts the magnetic metals Cr, Fe and Co too low in energy beside many of their compounds, so one that has been made can seem unstable, most of all where that element is among its competing phases. In our tests, the formation energies of CoSb, Co₂P, Zr₂Co, HfCo₂, FeGe, FeSi and Cr₃Si lay about 0.1 to 0.2 eV per atom above measured ones, but those of Pt's alloys with Cr or Fe (CrPt₃, FePt, FePt₃ and Fe₃Pt) lay about as far below.", "r²SCAN can give a metal moments that are too large, or that the real one lacks, and can choose the wrong order."], "structure": {"cell": {"a": 5.056, "c": 7.892}, "sites": [["Nb", "4f", "1/3", "2/3", 0.0673], ["Co", "2a", 0, 0, 0], ["Ga", "6h", 0.8316, 0.6632, 0.25]], "relaxed_in": "r²SCAN", "before_relaxation": {"source": "a calculated one from the Alexandria database", "space_group": "P6_3/mmc", "cell": {"a": 5.13, "c": 7.804}, "sites": [["Nb", "4f", "1/3", "2/3", 0.069], ["Co", "2a", 0, 0, 0], ["Ga", "6h", 0.832, 0.664, 0.25]]}}, "values": {"formation_energy_eV_per_atom": -0.386, "energy_above_hull_meV_per_atom": 0, "cohesive_energy_eV_per_atom": 4.74, "band_gap_eV": 0.0, "states_at_fermi_level_per_eV_per_atom": 0.44, "unenhanced_sommerfeld_coefficient_mJ_per_K2_per_mol_of_atoms": 1.04, "density_g_per_cm3": 8.63, "volume_Å3_per_atom": 14.56, "magnetic_order": "antiferromagnetic", "kind_of_order_is_decided_in_this_method": true, "net_moment_μB_per_formula_unit": 0.0, "dimensions_of_bonding": 3, "is_polar": false, "nearest_neighbours_Å": {"Co–Ga": 2.46, "Nb–Nb": 2.88}, "neighbours": {"Nb": "4 Nb (1 at 2.88 and 3 at 3.11 Å), 9 Ga (3 at 2.89 and 6 at 2.91 Å) and 3 Co at 2.97 Å", "Co": "6 Ga at 2.46 Å and 6 Nb at 2.97 Å [icosahedron]", "Ga": "2 Co at 2.46 Å, 4 Ga (2 at 2.50 and 2 at 2.55 Å) and 6 Nb (2 at 2.89 and 4 at 2.91 Å) [icosahedron]"}, "shortest_distances_of_other_pairs_Å": {"Co–Co": 3.95}, "lowest_mixture_of_other_formulas": [{"formula": "NbGa2", "space_group": "Pnma", "share_of_atoms": 0.562, "formation_energy_eV_per_atom": -0.378, "structure_is_by_analogy": true}, {"formula": "Co2NbGa", "space_group": "Fm-3m", "share_of_atoms": 0.333, "formation_energy_eV_per_atom": -0.344, "structure_is_from": "the Materials Project"}, {"formula": "Nb3Ga2", "space_group": "P4/mbm", "share_of_atoms": 0.104, "formation_energy_eV_per_atom": -0.449, "structure_is_from": "the Materials Project"}], "energy_above_that_mixture_meV_per_atom": -11}, "notes_on_the_results": {"notes": ["The relaxed crystal is itself among the listed phases, one from Alexandria."]}, "run_times": {"relaxation_and_ground_state": ["The learned potential PET-OMat, first guess at the structure, which DFT may not use (12 atoms): 9 s on 4 vCPUs (Intel Xeon).", "r²SCAN single point, 8 runs: from 7 s (12 atoms, 75 k-points, spin-polarised) to 46 s (24 atoms, 147 k-points, spin-polarised, light settings) on 4 vCPUs, summing to 2.5 min.", "r²SCAN single point, 8 runs (spin-polarised): from 11 s (12 atoms, 700 k-points) to 44 s (24 atoms, 400 k-points) on 16 vCPUs (AMD EPYC), summing to 3.1 min.", "r²SCAN relaxation, 4 runs (spin-polarised): from 14 s (12 atoms, 320 k-points, 5 steps) to 73 s (24 atoms, 192 k-points, 4 steps) on 16 vCPUs, summing to 2.0 min.", "r²SCAN single point with band energies (24 atoms, 400 k-points, bands at 87 k-points, spin-polarised): 1.7 min on 16 vCPUs (AMD EPYC).", "Together these used 2.0 vCPU-hours."]}}